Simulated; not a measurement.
{"formula": "La5Mo2O12", "space_group": "P1", "property": "surface energy and band edges", "of": {"face": "(1 0 -1)", "terminations": ["La, with 3 O at 0.20 Å and Mo at 0.43 Å beneath it as cut", "La, with 3 O at 0.18 Å and Mo at 0.51 Å beneath it as cut"]}, "method": {"name": "r²SCAN+U (U = 2.7 eV on Mo) on a slab", "program": "dft"}, "notes": ["Those differ slightly, which adds to the error of any difference between the runs, and can by itself fail a check.", "The cut breaks 9.6 La–O (2.42 to 2.49 Å) and 3.2 Mo–O (2.02 to 2.11 Å) bonds per nm², for the two new faces together.", "The slab's two sides differ, so its energy and stress are their means, and any pair of numbers is in the order of the terminations.", "With a U, the d or f electrons at a face may have several states, and no other was sought.", "The slab is bare and stoichiometric. A learned potential (PET-OMat) chose its cut.", "The remaining notes are on the crystal's structure and ground state.", "The gap in r²SCAN+U may be too narrow, but a U on Mo or W can also open a gap in a crystal that is really a metal.", "r²SCAN+U can choose the wrong magnetic order, or give one to a crystal that really has none.", "With a U, an order of the d orbitals can distort a crystal far more than it really does."], "caution": "Some of these results are doubtful; see the notes after them.", "values": {"mean_surface_energy_J_per_m2": null, "ionisation_energy_eV": null, "electron_affinity_eV": null}, "structure": {"cell": {"a": 6.127, "b": 7.141, "c": 7.823, "alpha": 105.71, "beta": 90.06, "gamma": 115.33}, "sites": [["La", "1a", 0, 0, 0], ["La", "1a", 0.0043, 0.9998, 0.5273], ["La", "1a", 0.3819, 0.7656, 0.7167], ["La", "1a", 0.388, 0.7633, 0.1893], ["La", "1a", 0.6922, 0.3826, 0.8552], ["Mo", "1a", 0.4666, 0.3814, 0.359], ["Mo", "1a", 0.9382, 0.3821, 0.3531], ["O", "1a", 0.1005, 0.6964, 0.9384], ["O", "1a", 0.1214, 0.7045, 0.4385], ["O", "1a", 0.2001, 0.3802, 0.525], ["O", "1a", 0.2096, 0.3842, 0.1835], ["O", "1a", 0.2857, 0.0764, 0.2803], ["O", "1a", 0.2895, 0.0734, 0.7811], ["O", "1a", 0.5914, 0.6868, 0.4321], ["O", "1a", 0.5987, 0.6924, 0.9354], ["O", "1a", 0.6912, 0.3846, 0.541], ["O", "1a", 0.6982, 0.3781, 0.1764], ["O", "1a", 0.7858, 0.0676, 0.7757], ["O", "1a", 0.7995, 0.0592, 0.2827]], "relaxed_in": "r²SCAN+U (U = 2.7 eV on Mo)", "starting_structure": "a calculated one from the Alexandria database", "slab": {"atoms": 190, "thickness_A": 23.7, "surface_cell": {"a": 7.14, "b": 17.61, "gamma": 82.4}}}, "ground_state": {"method": "r²SCAN+U", "program": "dft", "energy_above_hull_meV_per_atom": 0, "magnetic_order": "antiferromagnetic"}, "notes_on_the_results": {"notes": ["As cut, the slab has an electric field inside, from a polar cut or from charge that passes between its sides, and it wasn't relaxed. Another termination of this face needn't have one. Such a field tilts a slab's levels, and makes its energy depend on its thickness. So its figures are unreliable, and none is given as a value.", "The remaining notes are on the crystal's structure and ground state.", "The crystal's structure is within 0.1 Å of space group C2.", "The crystal's relaxation began in space group C2/m with 19 atoms in the primitive cell, and didn't keep that symmetry.", "A U works against bonds between atoms of Mo or W, and favours moments in their place. In this crystal, atoms of Mo or W have moments, and their polyhedra share edges or faces. Not all such neighbours really bond. But if these do, their moments, their couplings and the gap may be false, and a form with shorter bonds may be more stable. An oxide may also seem much more stable than it is: of 36 with such moments, the U lowered the energy above the hull in 28, and by over 100 meV per atom in 11."], "on_the_method": {"known_error": "None applies, since it gives no value."}}, "run_times": {"this_property": ["The learned potential PET-OMat, first guess at the structure, which DFT may not use (38 atoms): 12 s on 4 vCPUs (AMD EPYC).", "The learned potential PET-OMat, screening and relaxations of candidate slabs, 7 runs: from 9 s (at most 96 atoms) to 11 min (at most 200 atoms, 9 faces) on 16 vCPUs (AMD EPYC), summing to 27 min.", "r²SCAN+U single point, with its SCF unconverged, 2 runs (6 k-points, spin-polarised, cell with vacuum): 32 min (114 atoms) and 68 min (152 atoms) on 32 vCPUs (AMD EPYC).", "r²SCAN+U single point, 5 runs (6 k-points, spin-polarised, cell with vacuum): from 26 min (114 atoms) to 2.1 h (152 atoms) on 32 vCPUs, summing to 5.0 h.", "r²SCAN+U single point (76 atoms, 9 k-points, spin-polarised, cell with vacuum): 15 min on 16 vCPUs (AMD EPYC).", "r²SCAN+U single point, 17 runs (spin-polarised): from 29 s (38 atoms, 24 k-points) to 5.4 min (38 atoms, 336 k-points) on 16 vCPUs (AMD EPYC), summing to 38 min.", "r²SCAN+U single point, 6 runs (spin-polarised): from 3.6 min (38 atoms, 448 k-points) to 91 min (190 atoms, 32 k-points, cell with vacuum) on 32 vCPUs, summing to 4.1 h.", "r²SCAN+U relaxation in a fixed cell, 5 runs (spin-polarised): from 1.7 min (38 atoms, 24 k-points, 8 steps) to 10 min (114 atoms, 6 k-points, cell with vacuum, 10 steps) on 16 vCPUs (AMD EPYC), summing to 34 min.", "r²SCAN+U single point with band energies, 3 runs (spin-polarised): from 22 s (38 atoms, 18 k-points, bands at 1 k-point) to 8.7 min (114 atoms, 6 k-points, bands at 17 k-points, cell with vacuum) on 16 vCPUs (AMD EPYC), summing to 17 min.", "HSE06 single point with band energies (38 atoms, 18 k-points, bands at 3 k-points, spin-polarised): 2.3 min on 32 vCPUs (AMD EPYC).", "PBEsol+U single point, 2 runs (38 atoms, 4 k-points, spin-polarised): 17 s each on 4 vCPUs (AMD EPYC).", "PBEsol+U search for the lowest filling of the orbitals (38 atoms, 4 k-points, spin-polarised, light settings): 2.9 min on 4 vCPUs (AMD EPYC).", "HSE06 single point with band energies (38 atoms, 18 k-points, bands at 3 k-points, spin-polarised): 15 min on 32 vCPUs (AMD EPYC).", "HSE06 single point, 2 runs (76 atoms, 2 k-points, spin-polarised, cell with vacuum): 45 min each on 32 vCPUs.", "r²SCAN+U single point, out of memory, 2 runs (152 atoms, spin-polarised, cell with vacuum): 29 s (6 k-points) and 99 s (28 k-points) on 32 vCPUs.", "Together these used 436 vCPU-hours.", "These runs were for 8 cuts of its faces together."]}}